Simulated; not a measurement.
{"formula": "TiFeGe", "space_group": "Pnma", "property": "orbital make-up of the electronic states", "method": {"name": "r²SCAN, with Löwdin's projections of the states", "program": "our DFT code", "known_error": "In our tests on 61 crystals, our DFT code and VASP agreed within 0.05 eV on a centre and 1 point on a share nine times in ten, but another choice of orbitals often changes a share by 10 to 60% of itself, and typically moves a centre by 0.1 eV, or by 0.3 for an early metal's d and 0.7 for a metal's p."}, "notes": ["Our DFT code projects the states on free atoms' orbitals, made orthogonal by Löwdin's method, and our own script averages over energy, so counts and shares are approximate.", "A shell's centre is the mean energy of the middle 80% of its filled states, over all its element's atoms, and its marks are the means around their 10% and 90% points. Its count includes its share of the bonds, so a formally empty shell has one too.", "Energies are from the Fermi level, and states are counted down to −12 eV, or −17 for Ti 3d, Ge 4s and Ge 4p. A shell may have gaps between its marks, so its centre is a mean and needn't be a level. Weight in a distant band can pull a mark far out, and the centre too.", "Densities of states are of both spins, and are converged to about 5%, except beside narrow peaks and in dips. Those at the Fermi level are averaged over about 0.1 eV, so beside a steep edge they take in its tail.", "The rest of the states lies in shells that aren't named, such as most elements' outer s, or in no orbital, as between the atoms. Most metals' empty p shells aren't projected on, so their neighbours' counts and shares take in part of that weight.", "The remaining notes are on the crystal's structure and ground state.", "r²SCAN can give a metal moments that are too large, or that the real one lacks, and can choose the wrong order."], "caution": "The crystal's structure or ground state is in some doubt; see the notes after the results.", "values": {"filled_shells": {"Ti 3d": {"electrons_per_atom": 3.0, "centre_eV": -1.99, "lower_mark_eV": -5.4, "upper_mark_eV": -0.5}, "Fe 3d": {"electrons_per_atom": 6.8, "centre_eV": -2.74, "lower_mark_eV": -4.6, "upper_mark_eV": -1.0}, "Ge 4s": {"electrons_per_atom": 1.4, "centre_eV": -9.68, "lower_mark_eV": -10.8, "upper_mark_eV": -6.2}, "Ge 4p": {"electrons_per_atom": 3.3, "centre_eV": -3.64, "lower_mark_eV": -5.7, "upper_mark_eV": -1.3}}, "states_at_the_fermi_level_per_eV_per_atom": 0.25, "mean_states_per_eV_per_atom_in_ranges_from_the_fermi_level": {"−1.5 to 0 eV": 0.71, "−0.3 to 0 eV": 0.29, "0 to 0.3 eV": 0.45, "0 to 1.5 eV": 0.89}, "shares_at_the_fermi_level_percent": {"Ti 3d": 53, "Fe 3d": 36, "Ge 4p": 7, "the rest": 4}, "states_at_the_fermi_level_per_eV_per_atom_of_its_element": {"Ti 3d": 0.4, "Fe 3d": 0.27, "Ge 4s": 0.002, "Ge 4p": 0.05}}, "structure": {"cell": {"a": 6.41, "b": 3.537, "c": 7.566}, "sites": [["Ti", "4c", -0.0481, 0.25, 0.1758], ["Fe", "4c", 0.3734, 0.25, 0.9419], ["Ge", "4c", 0.2549, 0.25, 0.6333]], "relaxed_in": "r²SCAN", "starting_structure": "a calculated one from the Alexandria database"}, "ground_state": {"method": "r²SCAN", "program": "our DFT code", "energy_above_hull_meV_per_atom": 0, "magnetic_order": "ferromagnetic"}, "notes_on_the_results": {"notes": ["Within 1.5 eV of the Fermi level the density of states, per eV and atom and averaged over about 0.1 eV, is highest (1.41) at the upper end of that range. Within 1.5 eV of the Fermi level it is lowest (0.22) at −0.05 eV.", "The remaining notes are on the crystal's structure and ground state.", "The crystal's relaxation moved far from the starting structure."]}, "run_times": {"this_property": ["Our DFT code, r²SCAN single point with density of states (12 atoms, 300 k-points, 1,710-point k-mesh for the density of states, spin-polarised): 68 s on 16 vCPUs (AMD EPYC)."]}}